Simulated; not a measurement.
{"formula": "Ag3BiCd2O6", "space_group": "C2/m", "property": "lattice thermal conductivity", "of": {"temperature_K": 300}, "method": {"name": "the phonons' Boltzmann equation with three-phonon, four-phonon and isotope scattering but none by electrons, and wave-like tunnelling between branches, on forces from r²SCAN", "program": "The DFT code, phono3py 4.13 and FourPhonon 1.3, with our own scripts for the force constants", "known_error": "In our test of r²SCAN near 300 K on 44 crystals that are bonded in three dimensions, it lay typically 13% above single crystals' measured values and 50% above polycrystals', and one in ten was off by a factor of 2. None of those was a metal or a magnet, or held hydrogen."}, "notes": ["The crystal is taken as perfectly ordered, and any mixing of its elements on one kind of site, as in a solid solution, would usually lower the conductivity, and greatly if their masses differ widely.", "The conductivity is a mean over directions, for the perfect lattice as it is at 0 K, whether or not that survives to this temperature.", "The force constants were fitted to the forces in 118 randomly displaced supercells, without the long-range forces of Born charges, which need a gap.", "In r²SCAN the crystal has no gap, or one of under 0.1 eV. Heat that electrons carry, which is most of a good metal's, is left out, and so is their scattering of phonons. In our test, InAs, InSb and black phosphorus, whose calculated gaps are under 0.1 eV, came within 13% of their measured conductivities. Cu, TiC and θ-TaN came within 15% of the lattice's part in published calculations that have that scattering, but W was 4 times as high. Al was about 2 to 3.5 times as high as published even without it. TiN, HfN, TaC and NbC, which were checked for their high values, were 4 to 9 times as high as published lattice parts.", "The strongest bonds set the cubic forces' share, which says little of a loosely held atom.", "The carriers' medians are weighted by the heat that each mode carries, and that of the free path needn't be the product of the other two. These medians follow whichever modes still carry the heat, so more scattering can raise them.", "The carriers' speed along a direction is only its part that way, and the figures that name no direction are of the mean.", "Branches are counted from the lowest at each wavevector.", "The phonons' mesh has 810 wavevectors, and a listed mode's share of the heat is that of all its equivalent wavevectors together. The modes nearest Γ also stand for the longer waves that the mesh misses, so their shares, and those of the lowest frequencies, depend on the mesh. The four-phonon rates are sampled at random, so the lifetime and share of a mode that is scattered mostly that way can be far off.", "Tunnelling between branches is in the conductivity, and is left out of the shares of the heat and of the medians. Tunnelling isn't calculated again for any figure in grains, with one isotope or without four-phonon scattering.", "The grains' walls are taken to scatter every phonon.", "The heat capacity and the diffusivity too are the vibrations' alone.", "The supercells' electrons are smeared by 0.2 eV, which weakens any anomaly that comes from the Fermi surface.", "Wavevectors q are in the reciprocal axes of the conventional cell.", "The vibrations are calculated without spin–orbit coupling, which can shift them with such heavy atoms.", "The remaining notes are on the crystal's structure and ground state.", "r²SCAN puts Cu's and Ag's filled d levels too high, so such a compound's gap is typically 0.8 to 1.5 eV too narrow, and can close."], "caution": "Some of these results are doubtful; see the notes after them.", "values": {"conductivity_W_per_m_K": 5.2, "conductivity_by_axis_W_per_m_K": {"a": 3.4, "b": 3.7, "c": 8.1}, "principal_conductivities_W_per_m_K": [3.4, 3.7, 8.5], "isotopically_pure_conductivity_W_per_m_K": 5.2, "conductivity_in_100_nm_grains_W_per_m_K": 3.0, "lattice_thermal_diffusivity_mm2_per_s": 2.3, "isochoric_heat_capacity_MJ_per_m3_K": 2.23, "heat_carriers": {"median_free_path_nm": 79, "median_speed_km_per_s": 2.3, "median_lifetime_ps": 35, "percent_of_heat_capacity_that_carries_half_the_heat": 0.44}, "heat_carriers_along_the_best_direction": {"median_speed_km_per_s": 3.2, "median_lifetime_ps": 47, "percent_of_heat_capacity_that_carries_half_the_heat": 0.11}, "heat_carriers_along_the_worst_direction": {"median_speed_km_per_s": 1.5, "median_lifetime_ps": 10, "percent_of_heat_capacity_that_carries_half_the_heat": 0.66}, "frequency_below_which_heat_is_carried_cm-1": {"50%": 27, "90%": 140}, "percent_of_heat_by_frequency_cm-1": {"0 to 20": 33, "20 to 40": 30, "40 to 60": 4, "60 to 80": 6, "80 to 100": 6, "100 to 120": 6, "120 to 140": 4, "140 to 160": 3, "160 to 180": 1, "180 to 200": 2, "over 200": 4}, "percent_of_heat_by_branch": {"1": 39, "2": 21, "3": 5, "4": 1, "5": 1, "6": 2, "7 to 36": 31}, "modes_that_carry_the_most_heat": [{"branch": 1, "at": "q = (1/9, 0, 0)", "equivalent_wavevectors": 2, "frequency_cm-1": 11, "speed_km_per_s": 4.8, "lifetime_ps": 170, "percent_of_heat": 8.0}, {"branch": 1, "at": "q = (1/9, 1/5, 0)", "equivalent_wavevectors": 4, "frequency_cm-1": 12, "speed_km_per_s": 4.4, "lifetime_ps": 100, "percent_of_heat": 6.8}, {"branch": 2, "at": "q = (1/9, 1/5, −1/9)", "equivalent_wavevectors": 4, "frequency_cm-1": 21, "speed_km_per_s": 3.9, "lifetime_ps": 79, "percent_of_heat": 4.2}, {"branch": 2, "at": "q = (0, 1/5, 1/9)", "equivalent_wavevectors": 4, "frequency_cm-1": 23, "speed_km_per_s": 2.6, "lifetime_ps": 98, "percent_of_heat": 2.2}, {"branch": 1, "at": "q = (1/9, 2/5, 0)", "equivalent_wavevectors": 4, "frequency_cm-1": 18, "speed_km_per_s": 3.2, "lifetime_ps": 76, "percent_of_heat": 2.1}, {"branch": 2, "at": "q = (1/9, 0, −1/9)", "equivalent_wavevectors": 2, "frequency_cm-1": 19, "speed_km_per_s": 3.1, "lifetime_ps": 100, "percent_of_heat": 1.9}, {"branch": 2, "at": "q = (0, 1/5, 0)", "equivalent_wavevectors": 2, "frequency_cm-1": 13, "speed_km_per_s": 2.0, "lifetime_ps": 220, "percent_of_heat": 1.9}, {"branch": 1, "at": "q = (1/9, 2/5, −1/9)", "equivalent_wavevectors": 4, "frequency_cm-1": 24, "speed_km_per_s": 3.7, "lifetime_ps": 48, "percent_of_heat": 1.7}], "heat_capacity_weighted_anharmonic_linewidth_percent_of_frequency": 3.0, "that_linewidth_without_four_phonon_scattering_percent": 1.9, "cubic_forces_at_classical_thermal_displacements_percent_of_harmonic": 19, "four_phonon_percent_of_heat_carrying_phonons_scattering": 26, "tunnelling_percent_of_conductivity": 5}, "structure": {"cell": {"a": 5.834, "b": 10.142, "c": 6.689, "beta": 107.87}, "sites": [["Ag", "2a", 0, 0, 0], ["Ag", "4g", 0, 0.3494, 0], ["Bi", "2d", 0, 0.5, 0.5], ["Cd", "4h", 0, 0.1669, 0.5], ["O", "4i", 0.1289, 0, 0.3252], ["O", "8j", 0.0926, 0.3454, 0.325]], "relaxed_in": "r²SCAN", "starting_structure": "a guess, made by putting other elements into another crystal's structure, and relaxing or resizing it with learned potentials"}, "ground_state": {"method": "r²SCAN", "program": "dft", "energy_above_hull_meV_per_atom": 0, "magnetic_order": "none"}, "notes_on_the_results": {"notes": ["The direction of the lowest principal value lies 3° from a.", "The conductivity would be 77% higher without four-phonon scattering, and unchanged in the relaxation-time approximation. The rise without four-phonon scattering is more than those collisions' share suggests, partly since it rests on modes with little other scattering, which are sampled coarsely.", "Our own correction for the longest sound waves, which phono3py's mesh samples poorly, gives 14% of the conductivity.", "A separate calculation of its harmonic spectrum, by frozen waves, found no imaginary mode at its own wavevectors."]}, "run_times": {"this_property": ["Drawing of randomly displaced supercells: 2 s on 4 vCPUs (AMD EPYC).", "r²SCAN single point, 122 runs: from 17 s (36 atoms, 36 k-points) to 84 s (60 atoms, 60 k-points) on 16 vCPUs (AMD EPYC), summing to 72 min.", "phono3py and FourPhonon, phonon Boltzmann transport with three-phonon scattering and randomly sampled four-phonon processes, after a fit of force constants to given forces (12 atoms, 810 three-phonon q-points): 5.9 min on 16 vCPUs (AMD EPYC).", "Together these used 21 vCPU-hours."]}}